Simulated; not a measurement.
{"formula": "K2ReBr4F2", "space_group": "C2/m", "property": "electric field gradients and quadrupole couplings", "method": {"name": "r²SCAN+rVV10", "program": "dft", "known_error": "In our tests on 74 crystals, none a known magnet or with a U, 83 quadrupole couplings lay typically 10% from the measured ones, but small ones can be far off, and in four salts with nearly degenerate d orbitals Fe's Mössbauer splittings were mostly 1.6 to 3 times too large."}, "notes": ["The gradients are for atoms at rest. Vzz is the tensor's principal value of largest size. A coupling is the size of eQVzz/h, for the isotope's tabulated quadrupole moment Q (Stone, IAEA, INDC(NDS)-0833, 2021). The gradients are calculated with harder PAW data than usual, which can change the gradients at elements other than Re by about a tenth.", "Spin–orbit coupling is left out, which can move the gradients at and beside Re. In our tests it moved some heavy elements' by next to nothing, and Bi's in Bi₂Se₃ by over half.", "The gradients are those of the magnetic state, whose order, uneven filling of the orbitals or slight distortion can give a site a gradient or an asymmetry that the structure's symmetry forbids. Where it makes a site's atoms differ, the largest is given. An NQR line leaves out the hyperfine field of that order, which would split it.", "The remaining notes are on the crystal's structure and ground state.", "Without a U, the gap in r²SCAN+rVV10 of a compound with moments on an open d shell can be several times too narrow.", "With spin–orbit coupling a gap in r²SCAN+rVV10 is usually too narrow, so it needn't be nearer the real one than the gap without.", "The magnetic orders were compared without spin–orbit coupling, which is strong on Re, and can change which is lowest.", "r²SCAN+rVV10 can choose the wrong magnetic order, or give one to a crystal that really has none."], "structure": {"cell": {"a": 11.483, "b": 7.237, "c": 7.136, "beta": 127.9}, "sites": [["K", "4i", 0.2517, 0, 0.8116], ["Re", "2a", 0, 0, 0], ["Br", "8j", 0.037, 0.2459, 0.2817], ["F", "4i", 0.2098, 0, 0.1425]], "relaxed_in": "r²SCAN+rVV10", "starting_structure": "a calculated one from the Alexandria database"}, "values": {"sites": {"K": {"Vzz_1e21_V_per_m2": -1.24, "asymmetry": 0.5, "isotope": "39K", "quadrupole_coupling_size_MHz": 1.8, "highest_NQR_line_MHz": 0.937}, "Re": {"Vzz_1e21_V_per_m2": -23.5, "asymmetry": 0.0, "Vzz_axis": "towards a neighbouring F", "isotope": "187Re", "quadrupole_coupling_size_MHz": 1102, "highest_NQR_line_MHz": 331}, "Br": {"Vzz_1e21_V_per_m2": 29.8, "asymmetry": 0.08, "isotope": "79Br", "quadrupole_coupling_size_MHz": 223, "highest_NQR_line_MHz": 111}, "F": {"Vzz_1e21_V_per_m2": 10.5, "asymmetry": 0.01}}}, "ground_state": {"method": "r²SCAN+rVV10", "program": "dft", "energy_above_hull_meV_per_atom": 33, "magnetic_order": "antiferromagnetic"}, "notes_on_the_results": {"notes": ["By Löwdin's projections, Re's d orbitals hold 5.15 electrons, and dxy + dx²−y² − (dxz + dyz)/2 − dz² is +0.23, with z along the axis of Vzz. These counts move charge from anions to cations, so they compare only between sites with like neighbours, and to about 0.03 electron. A positive imbalance makes Vzz more positive, but uneven p orbitals, which aren't counted, often outweigh it."]}, "run_times": {"this_property": ["r²SCAN+rVV10 single point with electric field gradients (18 atoms, 96 k-points, spin-polarised, 800 eV cutoff): 2.8 min on 16 vCPUs (Intel Xeon).", "r²SCAN+rVV10 single point (18 atoms, 96 k-points, spin-polarised): 60 s on 16 vCPUs (Intel Xeon).", "Together these used 60 vCPU-minutes."]}}